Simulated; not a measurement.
{"formula": "C11H7Cl3N2O", "space_group": "P-1", "property": "orbital make-up of the electronic states", "method": {"name": "r²SCAN+rVV10, with Löwdin's projections of the states", "program": "our DFT code", "known_error": "In our tests on 61 crystals, our DFT code and VASP agreed within 0.05 eV on a centre and 1 point on a share nine times in ten, but another choice of orbitals often changes a share by 10 to 60% of itself, and typically moves a centre by 0.1 eV, or by 0.3 for an early metal's d and 0.7 for a metal's p."}, "notes": ["Our DFT code projects the states on free atoms' orbitals, made orthogonal by Löwdin's method, and our own script averages over energy, so counts and shares are approximate.", "A shell's centre is the mean energy of the middle 80% of its filled states, over all its element's atoms, and its marks are the means around their 10% and 90% points. Its count includes its share of the bonds, so a formally empty shell has one too.", "Energies are from the valence-band top, and states are counted down to −12 eV. A shell may have gaps between its marks, so its centre is a mean and needn't be a level. Weight in a distant band can pull a mark far out, and the centre too.", "The shares of the highest filled and the lowest empty state are means over any states that are degenerate with them. Those within 0.3 eV can differ, since a flatter band nearby can outweigh that state.", "The rest of the states lies in shells that aren't named, such as most elements' outer s, or in no orbital, as between the atoms.", "The remaining notes are on the crystal's structure and ground state.", "In a crystal of molecules, the gap in r²SCAN+rVV10 was typically 35 to 45% narrower than by G₀W₀ in our tests."], "caution": "Some of these results are doubtful; see the notes after them.", "values": {"filled_shells": {"C 2p": {"electrons_per_atom": 2.6, "centre_eV": -5.25, "lower_mark_eV": -9.8, "upper_mark_eV": -1.5}, "H 1s": {"electrons_per_atom": 0.7, "centre_eV": -6.49, "lower_mark_eV": -10.4, "upper_mark_eV": -3.4}, "O 2p": {"electrons_per_atom": 4.6, "centre_eV": -3.39, "lower_mark_eV": -6.9, "upper_mark_eV": -1.2}, "N 2p": {"electrons_per_atom": 3.6, "centre_eV": -4.66, "lower_mark_eV": -9.8, "upper_mark_eV": -1.5}, "Cl 3p": {"electrons_per_atom": 5.0, "centre_eV": -3.41, "lower_mark_eV": -6.8, "upper_mark_eV": -1.6}}, "shares_within_0.3_eV_of_the_valence_band_top_percent": {"C 2p": 55, "Cl 3p": 25, "N 2p": 13, "O 2p": 6, "the rest": 1}, "shares_within_0.3_eV_of_the_conduction_band_bottom_percent": {"C 2p": 81, "O 2p": 7, "Cl 3p": 4, "H 1s": 1, "the rest": 7}, "shares_of_the_highest_filled_state_percent": {"C 2p": 54, "Cl 3p": 26, "N 2p": 12, "O 2p": 7, "the rest": 1}, "shares_of_the_lowest_empty_state_percent": {"C 2p": 81, "O 2p": 9, "Cl 3p": 2, "H 1s": 1, "the rest": 7}}, "structure": {"cell": {"a": 5.836, "b": 7.299, "c": 13.678, "alpha": 77.51, "beta": 84.45, "gamma": 83.94}, "sites": [["C", "2i", 0.0092, 0.3239, 0.1282], ["C", "2i", 0.063, -0.0004, 0.8556], ["C", "2i", 0.1168, 0.943, 0.2066], ["C", "2i", 0.1163, 0.8093, 0.8963], ["C", "2i", 0.1392, 0.3305, 0.58], ["C", "2i", 0.185, 0.2668, 0.1917], ["C", "2i", 0.215, 0.9759, 0.5888], ["C", "2i", 0.2437, 0.0755, 0.2317], ["C", "2i", 0.2988, 0.3035, 0.4934], ["C", "2i", 0.304, 0.1498, 0.5897], ["C", "2i", 0.4955, 0.8552, 0.3484], ["H", "2i", 0.0416, 0.6875, 0.4224], ["H", "2i", 0.0315, 0.5277, 0.9017], ["H", "2i", 0.1571, 0.7952, 0.2366], ["H", "2i", 0.18, 0.4259, 0.6252], ["H", "2i", 0.2249, 0.2665, 0.4316], ["H", "2i", 0.4525, 0.3785, 0.4759], ["H", "2i", 0.5068, 0.1393, 0.3025], ["O", "2i", 0.4096, 0.7102, 0.3478], ["N", "2i", 0.1539, 0.8294, 0.5901], ["N", "2i", 0.423, 0.0288, 0.2953], ["Cl", "2i", 0.2228, 0.1685, 0.8799], ["Cl", "2i", 0.331, 0.4356, 0.2251], ["Cl", "2i", 0.3306, 0.7355, 0.9776]], "relaxed_in": "r²SCAN+rVV10", "starting_structure": "a measured one from the Crystallography Open Database"}, "ground_state": {"method": "r²SCAN+rVV10", "program": "our DFT code", "energy_above_hull_meV_per_atom": 330, "magnetic_order": "none"}, "notes_on_the_results": {"notes": ["What a shell has below the lowest energy that is counted, as in the 2s bands of N, O and F, is left out, so its count can be short. That limit may run through a band here, so the marks and centres of H 1s may depend on it.", "The remaining notes are on the crystal's structure and ground state.", "Its volume ends 7% smaller than in the measured structure from which it began. The calculation leaves out thermal and zero-point expansion."]}, "run_times": {"this_property": ["Our DFT code, r²SCAN+rVV10 single point with density of states (48 atoms, 60 k-points, 400-point k-mesh for the density of states): 2.1 min on 16 vCPUs (AMD EPYC)."]}}